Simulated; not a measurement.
{"formula": "Tl3VO4", "space_group": "Imm2", "property": "Bader charges", "method": {"name": "r²SCAN, with Bader's analysis of the density", "program": "our DFT code", "known_error": "In our tests on over 100 crystals, our DFT code's and VASP's mean charges of an element differed by 0.01 e in the median, and by about 0.3 e at most, in perchlorates, where our DFT code's match a calculation with all the electrons."}, "notes": ["A Bader charge is not an oxidation state: in a salt it's usually smaller, and in an alloy it also counts how the atoms share the space.", "Our own script averages the atoms' charges, and gives any maximum of the density on a bond between two like atoms of a non-metal or metalloid to those atoms.", "The values leave out spin–orbit coupling.", "The remaining notes are on the crystal's structure and ground state.", "A real form can lie above another if it is made at high pressure or temperature. DFT can also misrank two forms, as r²SCAN puts rutile above anatase, and hcp Co above bcc.", "In our tests on thirteen oxides of pentavalent V, the gap in r²SCAN was from 13% narrower than the measured one to 30% wider, and more often wider.", "With spin–orbit coupling a gap in r²SCAN is usually too narrow, so it needn't be nearer the real one than the gap without."], "values": {"mean_charges_e": {"Tl": 0.75, "V": 2.22, "O": -1.12}, "mean_basin_volumes_Å3": {"Tl": 29.1, "V": 7.6, "O": 15.6}}, "structure": {"cell": {"a": 5.881, "b": 8.235, "c": 6.497}, "sites": [["Tl", "2a", 0, 0, 0], ["Tl", "4d", 0, 0.2351, 0.4724], ["V", "2b", 0, 0.5, 0.9577], ["O", "4c", 0.2545, 0, 0.311], ["O", "4d", 0, 0.3289, 0.1058]], "relaxed_in": "r²SCAN", "starting_structure": "a calculated one from the Materials Project"}, "ground_state": {"method": "r²SCAN", "program": "our DFT code", "energy_above_hull_meV_per_atom": 7, "magnetic_order": "none"}, "notes_on_the_results": {"notes": ["The remaining notes are on the crystal's structure and ground state.", "The crystal lies 7 meV per atom above another structure of this formula, one from our own calculations in space group P6_3."]}, "run_times": {"this_property": ["Our DFT code, r²SCAN single point with Bader charges (8 atoms, 288 k-points): 12 s on 4 vCPUs (AMD EPYC)."]}}